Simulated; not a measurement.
{"title": "On fluorinated bixbyite In₂O₃(111), with 3.4 F per nm², one In atom takes 2 H in exchange for the surface's halide", "sort": "ligand exchange", "process": "A model of a step in thermal atomic layer etching. Materials and reagents are varied systematically, so this pair needn't be a known or workable etch.", "surface": "fluorinated bixbyite In₂O₃(111), with 3.4 F per nm². The reacting atom is one of the top In atoms, chosen for its bonds to F. It starts with 3 O and 3 F as neighbours, of which no F is terminal.", "notation": "Each energy is that of its equation's right side less the left, so it's negative where energy is released. What isn't in square brackets is a gas.", "series": [{"series": "On fluorides and fluorinated surfaces, a metal atom takes 2 H in exchange for the surface's halide", "what_changes": "the surface", "here": "fluorinated bixbyite In₂O₃(111), with 3.4 F per nm²"}, {"series": "On fluorinated bixbyite In₂O₃(111), with 3.4 F per nm², one In atom takes 2 of an anionic ligand in exchange for the surface's halide", "what_changes": "the ligand", "here": "H"}, {"series": "On fluorinated bixbyite In₂O₃(111), with 3.4 F per nm², one In atom takes one H after another", "what_changes": "their number", "here": 2}], "method": {"slab": "The slab was cut from the bulk crystal, with 3 trilayers, of which the lowest is held. Some of the top layer's O were each exchanged for two F, at places that were sought with the learned potential PET-MAD and ranked in r²SCAN+rVV10. Its back has the same ending, which is held too. For this record DFT relaxed all but the 43 held atoms of the slab's 126 (In₄₈O₆₆F₁₂), in a periodic cell of 14.32 by 14.32 Å at 120° (1.78 nm²) that is 27.5 Å high.", "dft": "Plane-wave PAW DFT in our DFT code, with a cutoff of 570 eV (around which the plane waves fade out), a 2×2 mesh of k-points shifted from Γ by 0.5 and 0.5 of a step, Gaussian smearing of 0.02 eV and a dipole correction. Each gas is one molecule in a box, at the same cutoff. Structures were converged on r²SCAN+rVV10's own forces, to 0.03 eV/Å unless a doubt says otherwise, by our optimiser, in which a learned potential only chooses the next point. Each energy is then a single point with a search for lower electronic states, magnetic ones included. The values in HSE06-D3(BJ), rev-vdW-DF2, RPBE and ωB97M-V are such single points on r²SCAN+rVV10's structures, and not those methods' own minima or saddles. RPBE has no dispersion term, so can put a state that dispersion binds, as it does a large adsorbed molecule, far too high.", "search": "Each changed surface was searched with the potential PET-MAD-S 1.6, learned from r²SCAN without spin, with D3(BJ) added, in 144 to 576 relaxations from random starts, short hot dynamics, ligands placed anew and hops of anions. Only forms in which every ligand is whole and bonded to the reacting atom, and no other metal atom has moved by over 1.6 Å, were counted. Those counts include a deeper search, from new starts and with more moves of anions, for the surface with 2 H on its In atom and 2 F fewer and the surface without its In atom and 3 F. The vacancy was also searched without the limit on moves, which gained 0.1 eV at most. Molecules' shapes and spins were searched with the learned potential OrbMol-v2. DFT relaxed the lowest one or few of each, and its own lowest is given. A lower form may exist."}, "known_errors": ["This sort missed our check against the temperatures at which chlorosilanes and TiCl₄ begin to etch fluoride powders, which tests only an order. Over 17 cases, the energy of an atom's whole removal from one flat face in r²SCAN+rVV10 put 28 of 38 like pairs (74%) in the measured order, where the mark was 75% and chance gives 50%. Those cases rest on seven slabs, and no other ligand or sort of surface was tested.", "A search with twice the effort and another seed led DFT to a form of one of the changed surfaces over 0.1 eV lower in 11 of 46 repeated cases (by up to 1.33 eV). Those repeats were made without any deeper search. On halides, slabs with 1.5 to 2.1 times the atoms changed 12 cases' energies by 0.076 eV on average (2.1% of their mean size), and by at most 0.22. VASP, on the same structures and where it found the same total moments, changed 26 cases' energies by 0.035 eV on average (1.3% of their mean size), and by at most 0.18. A finer k-mesh changed 24 cases' energies by 0.007 eV on average (0.2% of their mean size), and by at most 0.08.", "With two or more ligands on the atom, one search alone can miss a far lower form. ", "Molecules and crystals passed our check of the changes between like cases, against measured or tabulated enthalpies, which include the vibrations that these energies lack. r²SCAN+rVV10's mean errors, with their shares of the enthalpies' mean size, were 0.17 eV (5%) for 19 sublimations of halides, 0.10 eV (9%) for 13 gaseous dimers and adducts, 0.31 eV (33%) for 9 gas reactions that each exchange two to four F for Cl (half of it from InF₃ alone) and 0.33 eV (35%) for 4 reactions that form gaseous acetylacetonates. In the first two groups its values mostly lie above the enthalpies. On r²SCAN+rVV10's structures the four shares were 4, 8, 50 and 52% in HSE06-D3(BJ); 11, 10, 39 and 46% in rev-vdW-DF2; 43, 42, 41 and 53% in RPBE; 4, 5, 35 and 24% in ωB97M-V.", "Energies are electronic ones, extrapolated to no smearing, with no zero-point, thermal or entropy terms and no spin–orbit coupling. They hold for this slab and coverage, and the slab's size wasn't varied for this case.", "These are differences between minima. No barrier was calculated, nor any decomposition of the ligands, and each gas is the one written molecule, though some would condense or form larger ones."], "values": [{"quantity": "energy to take up the last ligand from its acid", "definition": "[the surface with 1 H on its In atom and 1 F fewer] + H₂ → [the surface with 2 H on its In atom and 2 F fewer] + HF", "eV": {"r²SCAN+rVV10": 1.67, "HSE06-D3(BJ)": 1.38, "rev-vdW-DF2": 1.47, "RPBE": 1.27, "ωB97M-V": 1.61}, "agreement": "The 4 methods with dispersion agree on the sign, and span 0.29 eV, or 17% of r²SCAN+rVV10's value. RPBE, without dispersion, has the same sign as r²SCAN+rVV10."}, {"quantity": "energy for the atom to leave with its ligands", "definition": "[the surface with 2 H on its In atom and 2 F fewer] → [the surface without its In atom and 3 F] + InH₂F", "eV": {"r²SCAN+rVV10": 3.89, "HSE06-D3(BJ)": 3.64, "rev-vdW-DF2": 3.12, "RPBE": 1.81, "ωB97M-V": 3.82}, "agreement": "The 4 methods with dispersion agree on the sign, and span 0.77 eV, or 20% of r²SCAN+rVV10's value. RPBE, without dispersion, has the same sign as r²SCAN+rVV10."}, {"quantity": "energy for the atom to leave as its plain halide", "definition": "[the starting surface] → [the surface without its In atom and 3 F] + InF₃", "eV": {"r²SCAN+rVV10": 6.65, "HSE06-D3(BJ)": 6.17, "rev-vdW-DF2": 5.54, "RPBE": 3.88, "ωB97M-V": 6.68}, "agreement": "The 4 methods with dispersion agree on the sign, and span 1.14 eV, or 17% of r²SCAN+rVV10's value. RPBE, without dispersion, has the same sign as r²SCAN+rVV10."}, {"quantity": "energy of the whole removal from this site", "definition": "[the starting surface] + 2 H₂ → [the surface without its In atom and 3 F] + InH₂F + 2 HF", "eV": {"r²SCAN+rVV10": 7.23, "HSE06-D3(BJ)": 6.4, "rev-vdW-DF2": 6.04, "RPBE": 4.34, "ωB97M-V": 7.03}, "agreement": "The 4 methods with dispersion agree on the sign, and span 1.19 eV, or 16% of r²SCAN+rVV10's value. RPBE, without dispersion, has the same sign as r²SCAN+rVV10."}, {"quantity": "dimerisation energy of the product", "definition": "2 InH₂F → (InH₂F)₂", "eV": {"r²SCAN+rVV10": -2.16, "HSE06-D3(BJ)": -1.95, "rev-vdW-DF2": -1.83, "RPBE": -1.49, "ωB97M-V": -2.06}, "agreement": "The 4 methods with dispersion agree on the sign, and span 0.33 eV, or 15% of r²SCAN+rVV10's value. RPBE, without dispersion, has the same sign as r²SCAN+rVV10."}], "notes": ["In the search for the surface with 1 H on its In atom and 1 F fewer, the learned potential met a form 2.03 eV below its own lowest, in which a ligand broke up or bonded to another atom than a metal's, and which DFT didn't calculate. That form was passed over, so the state may be metastable.", "In the search for the surface with 2 H on its In atom and 2 F fewer, the learned potential met a form 2.58 eV below its own lowest, in which a ligand broke up or bonded to another atom than a metal's, and which DFT didn't calculate. That form was passed over, so the state may be metastable."], "states": {"about": "All of these are r²SCAN+rVV10's, unless a key names another method. An atom's number is its place in the cell, and a bonded neighbour is any atom within about 1.3 times the sum of the covalent radii. A slab's gap and edges are those of the whole thin slab at its k-points, surface states and underside included, so they aren't the material's own. Those points omit Γ, so they can overstate even the slab's gap, and serve only to compare states. Where a molecule has no bound empty level, its LUMO is a state of its box. The dipole is the whole cell's, and is positive where its positive end is on top. Numbers differ from state to state. Positions are those of the reacting atom, its ligands and their bonded neighbours, or of the atoms around a vacancy, with the vacuum along +z.", "each": [{"state": "the starting surface", "formula": "In₄₈O₆₆F₁₂", "bonded_neighbours_Å": {"In102": "O85 2.11, O86 2.11, O84 2.11, F122 2.22, F123 2.22, F121 2.22"}, "bonds_that_tie_it_to_the_surface_Å": {"In102": [2.11, 2.11, 2.11, 2.22, 2.22, 2.22]}, "bader_charges_e": {"In102": 2.03}, "gap_eV": {"r²SCAN+rVV10": 1.99, "HSE06-D3(BJ)": 2.96}, "band_edges_from_the_vacuum_eV": {"r²SCAN+rVV10": {"highest_filled": -7.25, "lowest_empty": -5.26}, "HSE06-D3(BJ)": {"highest_filled": -7.94, "lowest_empty": -4.98}}, "dipole_e_Å": 0.04, "positions_Å": "O84 15.99 0.97 12.30; O85 14.33 -1.93 12.30; O86 12.65 0.96 12.30; In102 14.32 0.00 13.16; F121 14.38 1.89 14.32; F122 12.66 -0.89 14.32; F123 15.92 -0.99 14.32"}, {"state": "the surface with 1 H on its In atom and 1 F fewer", "formula": "In₄₈HO₆₆F₁₁", "other_starts_relaxed_by_dft_lie_higher_by_eV": [0.0, 0.0, 0.0], "bonded_neighbours_Å": {"In102": "H126 1.97, O85 2.13, O84 2.13, O86 2.14, F122 2.26, F121 2.26"}, "bonds_that_tie_it_to_the_surface_Å": {"In102": [2.13, 2.13, 2.14, 2.26, 2.26]}, "ligands'_bonds_to_metal_atoms_Å": ["H: H126–In102 1.97, H126–In109 2.14"], "rise_from_its_starting_place_Å": 0.09, "bader_charges_e": {"In102": 1.89, "H126": -0.46}, "gap_eV": {"r²SCAN+rVV10": 2.05, "HSE06-D3(BJ)": 3.01}, "dipole_e_Å": 0.09}, {"state": "the surface with 2 H on its In atom and 2 F fewer", "formula": "In₄₈H₂O₆₆F₁₀", "other_starts_relaxed_by_dft_lie_higher_by_eV": [0.0, 0.0, 0.0], "bonded_neighbours_Å": {"In102": "H126 2.00, H125 2.17, O84 2.12, O86 2.15, O85 2.15, F121 2.27"}, "bonds_that_tie_it_to_the_surface_Å": {"In102": [2.12, 2.15, 2.15, 2.27]}, "ligands'_bonds_to_metal_atoms_Å": ["H: H125–In102 2.17, H125–In109 1.93", "H: H126–In102 2.00, H126–In111 2.10"], "rise_from_its_starting_place_Å": 0.11, "bader_charges_e": {"In102": 1.8, "H125": -0.46, "H126": -0.46, "sum over the ligands": -0.92}, "gap_eV": {"r²SCAN+rVV10": 2.01, "HSE06-D3(BJ)": 2.88}, "band_edges_from_the_vacuum_eV": {"r²SCAN+rVV10": {"highest_filled": -7.1, "lowest_empty": -5.09}, "HSE06-D3(BJ)": {"highest_filled": -7.68, "lowest_empty": -4.8}}, "dipole_e_Å": 0.13, "positions_Å": "O84 15.97 0.88 12.28; O85 14.26 -1.90 12.35; O86 12.68 1.06 12.28; In102 14.29 0.04 13.27; In109 16.18 2.87 13.53; In111 10.89 0.21 13.49; F121 15.95 -1.06 14.36; H125 14.82 1.82 14.40; H126 12.69 -0.42 14.37"}, {"state": "H₂", "formula": "H₂", "bonded_neighbours_Å": {"H1": "H2 0.74"}, "bader_charges_e": {"H1": 0.0, "H2": 0.0}}, {"state": "HF", "formula": "HF", "bonded_neighbours_Å": {"H1": "F2 0.92"}, "bader_charges_e": {"H1": 0.72, "F2": -0.72}}, {"state": "the surface without its In atom and 3 F", "formula": "In₄₇O₆₆F₉", "other_starts_relaxed_by_dft_lie_higher_by_eV": [0.38, 0.4, 0.47], "bonded_neighbours_Å": {"O86": "In110 2.06, In61 2.08, In100 2.13", "O85": "In109 2.06, In59 2.08, In101 2.13", "O84": "In108 2.06, In60 2.08, In99 2.13", "F120": "In110 2.12, In101 2.21", "F121": "In109 2.12, In99 2.21", "In110": "O86 2.06, O92 2.15, O89 2.15, O117 2.16, F120 2.12", "In109": "O85 2.06, O91 2.15, O88 2.15, O119 2.16, F121 2.12", "In108": "O84 2.06, O90 2.15, O87 2.15, O118 2.16, F122 2.12"}, "gap_eV": {"r²SCAN+rVV10": 1.71, "HSE06-D3(BJ)": 2.71}, "dipole_e_Å": 0.43, "positions_Å": "O84 16.06 0.93 12.23; O85 14.26 -1.97 12.23; O86 12.65 1.04 12.23; In108 16.14 2.71 13.27; In109 15.75 -2.93 13.27; In110 11.07 0.22 13.27; F120 12.13 -1.15 14.48; F121 16.41 -1.32 14.48"}, {"state": "InH₂F", "formula": "InH₂F", "bonded_neighbours_Å": {"In1": "H2 1.70, H3 1.70, F4 1.96"}, "bader_charges_e": {"In1": 1.35, "H2": -0.3, "H3": -0.3, "F4": -0.75}, "homo_lumo_gap_eV": {"r²SCAN+rVV10": 5.42, "HSE06-D3(BJ)": 6.17}, "positions_Å": "In1 8.07 8.01 7.83; H2 9.13 8.52 6.60; H3 6.89 6.83 8.14; F4 8.28 9.16 9.40"}, {"state": "InF₃", "formula": "InF₃", "bonded_neighbours_Å": {"In1": "F4 1.92, F3 1.92, F2 1.92"}, "bader_charges_e": {"In1": 2.05, "F4": -0.68}}, {"state": "(InH₂F)₂", "formula": "In₂H₄F₂", "bonded_neighbours_Å": {"In1": "H3 1.70, H2 1.70, F8 2.14, F4 2.14", "In5": "H7 1.70, H6 1.70, F8 2.14, F4 2.14"}, "bader_charges_e": {"In1": 1.41, "In5": 1.41, "H7": -0.32, "F8": -0.78}}]}, "run_times": ["r²SCAN+rVV10 relaxation in our DFT code, with the learned potential PET-MAD choosing the steps, 17 runs (122 to 126 atoms): 87 to 268 s each on 16 vCPUs (AMD EPYC, Intel Xeon).", "r²SCAN+rVV10 single point in our DFT code, with a search for lower electronic states, 17 runs (122 to 126 atoms): 194 to 442 s each on 16 vCPUs (AMD EPYC, Intel Xeon).", "search for low forms with the learned potential PET-MAD and D3(BJ), 7 runs (122 to 126 atoms): 931 to 3,901 s each on 16 vCPUs (AMD EPYC, Intel Xeon).", "search for low forms with the learned potential PET-MAD and D3(BJ) (126 atoms): 1,986 s on 32 vCPUs (AMD EPYC).", "rev-vdW-DF2 single point in our DFT code, with a search for lower electronic states, 5 runs (122 to 126 atoms): 163 to 431 s each on 16 vCPUs (AMD EPYC, Intel Xeon).", "RPBE single point in our DFT code, with a search for lower electronic states, 5 runs (122 to 126 atoms): 143 to 189 s each on 16 vCPUs (AMD EPYC, Intel Xeon).", "HSE06-D3(BJ) single point in our DFT code, with a search for lower electronic states, 4 runs (122 to 126 atoms): 30 to 31 s each on one H200.", "ωB97M-V single point in our DFT code, with a search for lower electronic states, 4 runs (122 to 126 atoms): 99 to 112 s each on one H200.", "search for a molecule's low forms with the learned potential OrbMol-v2, 5 runs (2 to 7 atoms): 16 to 39 s each on 8 vCPUs (AMD EPYC).", "r²SCAN+rVV10 relaxation of a molecule in our DFT code, with the learned potential OrbMol-v2 choosing the steps, 5 runs (2 to 8 atoms): 10 to 27 s each on 16 vCPUs (AMD EPYC).", "r²SCAN+rVV10 single point of a molecule in our DFT code, with a search for lower electronic states, 5 runs (2 to 8 atoms): 32 to 127 s each on 8 vCPUs (AMD EPYC, Intel Xeon).", "rev-vdW-DF2 single point of a molecule in our DFT code, with a search for lower electronic states, 5 runs (2 to 8 atoms): 16 to 47 s each on 8 vCPUs (AMD EPYC).", "RPBE single point of a molecule in our DFT code, with a search for lower electronic states, 5 runs (2 to 8 atoms): 8 to 47 s each on 8 vCPUs (AMD EPYC, Intel Xeon).", "HSE06-D3(BJ) single point of a molecule in our DFT code, with a search for lower electronic states, 4 runs (2 to 4 atoms): 19 to 28 s each on 8 vCPUs (AMD EPYC).", "ωB97M-V single point of a molecule in our DFT code, with a search for lower electronic states, 4 runs (2 to 4 atoms): 58 to 83 s each on 8 vCPUs (AMD EPYC).", "HSE06-D3(BJ) single point in our DFT code, with a search for lower electronic states (122 atoms): 34 s on one H100.", "ωB97M-V single point in our DFT code, with a search for lower electronic states (122 atoms): 114 s on one H100.", "HSE06-D3(BJ) single point of a molecule in our DFT code, with a search for lower electronic states (8 atoms): 9 s on one H200.", "ωB97M-V single point of a molecule in our DFT code, with a search for lower electronic states (8 atoms): 19 s on one H200."]}